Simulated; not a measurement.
{"material": "amorphous SiO₂/largely crystalline HfO₂ with an oxide layer of 75% Nb and 25% Y", "family": "dipole layers between amorphous silica and largely crystalline hafnia", "design": {"dopant": "Y", "codopant": "Nb", "share": 75}, "added_cations_1e14_per_cm2": {"Nb": 5.44, "Y": 1.81}, "method": "Learned potentials made this structure. NEP89 quenched the two films, and PET-MAD relaxed them, and then, with every mass set to 25 u, melted the middle of the stack at 5000 K, held it at 3200 K for 4.5 ps, cooled it to 1400 K in 9 ps and then to 100 K, and relaxed it. r²SCAN at 500 eV (PAW, Γ point, dipole correction) then relaxed it for up to 12 steps, towards 0.12 eV/Å. Atoms tagged 0 stayed where the potentials put them, and those tagged 2 moved as one body. The undoped stacks' and crystalline oxides' values were calculated beforehand in the DFT code, with the same PAW files. A threshold shift is the vacuum step of a blank, which is the same stack with a layer of HfO₂, less this stack's.", "check_against_measurements": "This method missed its check: for six elements, differences between mean shifts were 0.32 V off, where 0.25 was allowed and predicting no change gives 0.44. That supports a large change's direction, and not its size. The other quantities are unchecked. No measured shift was compared for Nb. Measured with Y alone, in other stacks: −0.14 V for 0.1 nm of its oxide, and −0.22 V for 0.7 nm (Zheng et al., IEEE Transactions on Electron Devices, 2022).", "limits": "There is no silicon channel, gate metal or fixed charge, and the layer was put at the interface by hand. The potentials have no explicit long-range electrostatics. PET-MAD's energies favour large dipoles more than r²SCAN's do, so it probably exaggerates differences between layers. The slab's free faces can set its gap. The melt's height is fixed by an assumed volume for each oxide, which the added thickness mostly repeats.", "note": "This is one small glass. Its step scatters from glass to glass by 0.6 to 1.2 V, depending on the layer, so only the mean of many is a prediction. A state's shares are as the DFT code divides it among the atoms, and another division would give other shares.", "zero_of_the_shifts": "The blank only adds HfO₂ to HfO₂, which should shift nothing, yet its vacuum step lies 0.26 ± 0.05 V from that of the stack with no layer, for an unknown cause. So the zero of these shifts is unsure by about that much, and those from the blank were mostly more negative than the measured ones. This layer's mean shift is negative from the blank and positive from the stack with no layer, so the calculation doesn't show which way it moves a threshold.", "threshold_shift_of_all_cells_V": {"mean": -0.268, "standard_error": 0.062, "cells": 126, "mean_from_the_stack_with_no_layer": 0.007}, "r2SCAN": {"vacuum_step_hafnia_less_silica_eV": -1.355, "slab_gap_eV": 3.293, "highest_filled_state_shares": {"O": 0.96, "Si": 0.0, "Hf": 0.02, "Nb": 0.01, "Y": 0.01}, "lowest_empty_state_shares": {"O": 0.32, "Si": 0.0, "Hf": 0.04, "Nb": 0.63, "Y": 0.01}, "threshold_shift_V": -0.041, "largest_force_left_eV_per_angstrom": 0.117, "dopants": {"Nb": {"effective_coordination_number": 4.85, "oxygen_bond_angstrom": 1.934, "share_of_its_oxygens_on_Si": 0.11, "share_of_its_oxygens_on_Hf": 0.68}, "Y": {"effective_coordination_number": 4.82, "oxygen_bond_angstrom": 2.221, "share_of_its_oxygens_on_Si": 0.4, "share_of_its_oxygens_on_Hf": 0.3}}, "Si_O_Si_bridges": 45, "oxygens_on_one_Si": 6, "O_O_bonds": 0}, "structure_from_the_learned_potentials": {"cell_angstrom": [10.5, 10.5, 30.0], "elements": "O O Si O Si O O O O O Si Si O O O O O O O Si O O Si O O O O O Si O O O O Si O Si O Si O O Si O O O Si O O O Si O Si Si Si Si Si O O O O O O O O O Si Si Si Si O Si O Si O O O Hf O O O O O O O Hf Hf O O O O O Hf Hf O O O O O O Hf Hf O O Hf O Hf O O Hf Hf O Hf Hf O O Hf O Hf O O Hf O O O O O O Hf O Hf O O Hf O O O Hf O Hf Hf O O Hf Hf O Nb O Y O Nb O O Nb O Nb Nb O O O O O Y O O O Nb O O O O O", "tags": "11101100100001111100010011001010101110101001101101000000001100000111111121221212111222211121221111211111122112211222122221212222112211121122211211111111111111111111111111", "positions_angstrom": [[2.224, 3.48, 11.822], [10.242, 4.627, 9.724], [1.819, 0.598, 9.714], [2.556, 7.418, 8.902], [0.95, 2.486, 11.758], [7.776, 4.121, 13.091], [2.048, 0.667, 8.075], [3.734, 3.728, 6.141], [1.26, 9.614, 10.016], [0.396, 8.59, 7.857], [4.088, 7.032, 8.551], [5.14, 9.681, 7.022], [4.251, 5.845, 7.464], [1.265, 1.268, 12.778], [2.148, 9.484, 13.153], [2.435, 2.334, 18.925], [0.178, 7.28, 9.989], [0.828, 5.699, 11.853], [7.866, 5.01, 7.752], [4.957, 4.532, 6.826], [5.914, 10.472, 8.224], [7.834, 0.279, 9.749], [1.022, 4.642, 8.715], [4.654, 8.32, 7.762], [5.519, 2.864, 12.576], [6.485, 8.735, 10.33], [7.579, 8.41, 8.053], [7.849, 2.363, 8.492], [8.694, 2.804, 12.788], [9.134, 9.117, 5.98], [10.171, 3.265, 12.336], [1.551, 3.405, 7.803], [6.972, 3.504, 10.212], [1.189, 8.236, 9.205], [5.768, 0.209, 11.925], [10.144, 5.957, 10.745], [4.89, 8.08, 12.129], [7.139, 3.821, 8.572], [3.416, 5.849, 11.983], [9.204, 5.132, 5.609], [2.2, 5.03, 11.351], [6.347, 9.361, 5.947], [3.873, 10.435, 6.349], [2.272, 4.981, 9.713], [6.165, 9.109, 11.877], [7.524, 7.031, 5.866], [5.932, 5.659, 12.329], [0.844, 1.814, 10.243], [2.306, 0.413, 6.491], [3.0, 0.586, 10.91], [7.704, 5.474, 6.204], [7.001, 9.549, 9.047], [0.225, 5.644, 5.997], [2.143, 3.384, 6.261], [7.676, 8.526, 6.427], [5.615, 3.677, 8.042], [6.231, 4.824, 5.797], [2.024, 1.841, 5.758], [4.854, 6.578, 9.917], [8.241, 1.846, 11.562], [0.423, 7.21, 5.541], [0.58, 5.734, 7.59], [1.295, 9.807, 5.825], [1.266, 4.502, 5.432], [0.193, 8.676, 6.266], [4.786, 6.568, 11.549], [6.145, 4.248, 13.183], [7.689, 1.911, 10.043], [8.716, 6.172, 11.338], [5.418, 1.313, 13.038], [3.834, 1.013, 13.421], [2.61, 0.39, 12.505], [9.258, 6.764, 22.733], [9.768, 7.168, 17.719], [7.508, 9.516, 24.507], [5.761, 8.228, 24.127], [4.011, 0.13, 20.944], [2.263, 4.244, 22.543], [5.147, 4.83, 18.611], [4.012, 1.834, 24.566], [7.964, 1.45, 16.935], [4.252, 6.666, 17.148], [9.839, 4.896, 18.758], [9.264, 2.985, 24.131], [0.51, 0.4, 23.033], [5.766, 4.236, 22.546], [0.514, 1.834, 24.56], [9.022, 10.434, 18.865], [0.386, 8.069, 20.371], [6.196, 2.231, 19.885], [9.259, 8.228, 24.126], [9.186, 9.236, 20.5], [4.005, 9.518, 24.501], [7.51, 7.076, 24.554], [0.566, 0.113, 20.869], [2.32, 7.667, 18.688], [0.505, 2.804, 20.521], [3.337, 3.152, 16.217], [7.51, 5.645, 23.027], [5.78, 5.229, 16.564], [7.498, 4.928, 20.816], [5.414, 1.486, 17.704], [4.206, 1.413, 19.376], [8.735, 2.32, 19.466], [2.262, 9.304, 20.259], [4.007, 7.078, 24.553], [4.01, 4.273, 24.499], [2.232, 3.848, 20.489], [5.787, 8.435, 17.052], [0.506, 9.519, 24.498], [4.008, 5.647, 23.027], [5.969, 8.923, 20.502], [2.109, 0.368, 15.947], [7.514, 1.832, 24.568], [4.011, 0.4, 23.039], [0.512, 4.275, 24.494], [1.763, 3.573, 17.241], [5.764, 9.486, 22.548], [2.261, 6.766, 22.729], [5.764, 2.982, 24.134], [2.263, 1.514, 22.745], [7.434, 0.081, 20.875], [5.76, 6.76, 22.737], [7.693, 7.977, 20.656], [2.258, 9.49, 22.543], [9.262, 4.239, 22.544], [2.263, 2.986, 24.129], [5.763, 1.511, 22.752], [0.12, 1.305, 19.07], [5.721, 7.481, 18.94], [9.261, 1.514, 22.747], [7.512, 0.397, 23.04], [0.56, 5.378, 20.905], [1.063, 10.004, 18.417], [2.218, 5.06, 18.795], [2.259, 8.23, 24.122], [0.526, 4.893, 16.411], [5.676, 4.12, 20.43], [0.509, 5.649, 23.021], [7.515, 4.272, 24.502], [9.254, 9.489, 22.547], [9.315, 4.032, 20.416], [0.592, 6.512, 19.11], [0.511, 7.079, 24.549], [9.297, 5.604, 16.733], [7.082, 9.568, 15.97], [8.189, 6.879, 13.231], [0.356, 2.225, 17.373], [8.024, 0.534, 15.349], [5.668, 4.461, 14.704], [3.418, 10.131, 18.671], [7.302, 1.082, 18.776], [9.747, 10.203, 15.11], [0.64, 9.147, 14.352], [2.308, 9.47, 17.059], [3.994, 2.916, 20.799], [4.201, 9.417, 16.361], [7.626, 4.707, 17.102], [6.534, 6.94, 16.015], [6.128, 1.103, 14.486], [4.25, 1.248, 15.847], [1.382, 8.242, 15.825], [9.0, 6.087, 15.033], [6.352, 9.852, 18.699], [4.008, 6.584, 19.073], [8.646, 1.898, 14.102], [10.177, 8.016, 13.424], [4.008, 5.453, 20.808], [7.293, 8.805, 12.945], [3.963, 8.048, 20.52]]}, "structure_after_r2SCAN": {"cell_angstrom": [10.5, 10.5, 30.0], "elements": "O O Si O Si O O O O O Si Si O O O O O O O Si O O Si O O O O O Si O O O O Si O Si O Si O O Si O O O Si O O O Si O Si Si Si Si Si O O O O O O O O O Si Si Si Si O Si O Si O O O Hf O O O O O O O Hf Hf O O O O O Hf Hf O O O O O O Hf Hf O O Hf O Hf O O Hf Hf O Hf Hf O O Hf O Hf O O Hf O O O O O O Hf O Hf O O Hf O O O Hf O Hf Hf O O Hf Hf O Nb O Y O Nb O O Nb O Nb Nb O O O O O Y O O O Nb O O O O O", "tags": "11101100100001111100010011001010101110101001101101000000001100000111111121221212111222211121221111211111122112211222122221212222112211121122211211111111111111111111111111", "positions_angstrom": [[2.316, 3.466, 11.853], [10.239, 4.628, 9.722], [1.839, 0.585, 9.695], [2.556, 7.418, 8.902], [1.074, 2.433, 11.811], [7.829, 3.937, 13.083], [2.048, 0.667, 8.075], [3.734, 3.728, 6.141], [1.235, 9.622, 10.009], [0.396, 8.59, 7.857], [4.088, 7.032, 8.551], [5.14, 9.681, 7.022], [4.251, 5.845, 7.464], [1.419, 1.168, 12.762], [2.221, 9.273, 12.909], [2.682, 1.557, 18.682], [0.193, 7.268, 10.011], [0.84, 5.634, 11.851], [7.866, 5.01, 7.752], [4.957, 4.532, 6.826], [5.914, 10.472, 8.224], [7.821, 0.278, 9.746], [1.022, 4.642, 8.715], [4.654, 8.32, 7.762], [5.595, 2.635, 12.385], [6.605, 8.631, 10.303], [7.579, 8.41, 8.053], [7.849, 2.363, 8.492], [8.81, 2.664, 12.793], [9.134, 9.117, 5.98], [10.299, 3.166, 12.452], [1.551, 3.405, 7.803], [7.005, 3.503, 10.221], [1.189, 8.236, 9.205], [5.868, 0.046, 11.795], [10.147, 5.944, 10.768], [5.154, 7.904, 12.212], [7.139, 3.821, 8.572], [3.423, 5.882, 11.961], [9.204, 5.132, 5.609], [2.226, 5.007, 11.354], [6.347, 9.361, 5.947], [3.873, 10.435, 6.349], [2.278, 4.958, 9.715], [6.358, 8.987, 11.858], [7.524, 7.031, 5.866], [5.939, 5.425, 12.222], [0.921, 1.814, 10.278], [2.306, 0.413, 6.491], [3.08, 0.513, 10.814], [7.704, 5.474, 6.204], [7.001, 9.549, 9.047], [0.225, 5.644, 5.997], [2.143, 3.384, 6.261], [7.676, 8.526, 6.427], [5.615, 3.677, 8.042], [6.231, 4.824, 5.797], [2.024, 1.841, 5.758], [4.873, 6.57, 9.904], [8.395, 1.818, 11.489], [0.423, 7.21, 5.541], [0.58, 5.734, 7.59], [1.295, 9.807, 5.825], [1.266, 4.502, 5.432], [0.193, 8.676, 6.266], [4.856, 6.461, 11.529], [6.193, 4.013, 13.019], [7.727, 1.91, 10.032], [8.723, 6.113, 11.402], [5.495, 1.119, 12.912], [3.938, 0.746, 13.313], [2.684, 0.226, 12.388], [9.551, 5.958, 22.485], [10.11, 6.542, 17.585], [7.802, 8.711, 24.258], [6.054, 7.422, 23.878], [4.29, -0.653, 20.688], [2.556, 3.438, 22.295], [5.472, 4.18, 18.349], [4.306, 1.028, 24.317], [8.182, 0.932, 16.732], [4.517, 6.073, 16.904], [10.115, 4.193, 18.496], [9.558, 2.18, 23.883], [0.803, -0.406, 22.784], [6.06, 3.43, 22.298], [0.807, 1.028, 24.312], [9.277, 9.717, 18.603], [0.703, 7.316, 20.193], [6.482, 1.494, 19.627], [9.552, 7.423, 23.877], [9.491, 8.489, 20.237], [4.299, 8.713, 24.253], [7.803, 6.271, 24.305], [0.85, -0.646, 20.63], [2.595, 6.924, 18.454], [0.78, 2.058, 20.281], [3.452, 2.417, 15.951], [7.803, 4.839, 22.778], [6.073, 4.75, 16.333], [7.781, 4.168, 20.568], [5.612, 0.785, 17.452], [4.466, 0.643, 19.123], [9.015, 1.59, 19.252], [2.548, 8.554, 20.017], [4.301, 6.273, 24.304], [4.303, 3.468, 24.25], [2.519, 3.078, 20.236], [5.957, 7.899, 16.797], [0.799, 8.714, 24.249], [4.302, 4.842, 22.778], [6.292, 8.181, 20.257], [2.206, -0.353, 15.729], [7.808, 1.026, 24.319], [4.304, -0.406, 22.79], [0.805, 3.469, 24.246], [1.945, 2.875, 17.001], [6.057, 8.681, 22.3], [2.554, 5.961, 22.48], [6.058, 2.177, 23.885], [2.556, 0.709, 22.496], [7.743, -0.7, 20.652], [6.053, 5.955, 22.488], [8.006, 7.222, 20.355], [2.551, 8.684, 22.295], [9.556, 3.434, 22.295], [2.556, 2.18, 23.881], [6.057, 0.706, 22.503], [0.401, 0.574, 18.837], [6.017, 6.803, 18.646], [9.554, 0.709, 22.499], [7.805, -0.408, 22.792], [0.856, 4.603, 20.666], [1.324, 9.253, 18.217], [2.506, 4.313, 18.55], [2.552, 7.425, 23.874], [0.781, 4.224, 16.105], [5.958, 3.376, 20.169], [0.803, 4.844, 22.773], [7.808, 3.467, 24.253], [9.548, 8.684, 22.298], [9.606, 3.302, 20.153], [0.898, 5.774, 18.922], [0.804, 6.273, 24.3], [9.638, 5.07, 16.465], [7.133, 9.187, 15.753], [8.208, 6.742, 13.338], [0.568, 1.503, 17.151], [8.137, 0.11, 15.068], [5.653, 4.094, 14.53], [3.691, 9.354, 18.385], [7.593, 0.389, 18.496], [9.857, 9.82, 14.913], [0.801, 8.796, 14.171], [2.489, 8.72, 16.795], [4.289, 2.161, 20.524], [4.334, 8.728, 16.023], [7.94, 4.211, 16.702], [6.777, 6.497, 15.666], [6.238, 0.838, 14.326], [4.401, 0.556, 15.658], [1.478, 7.646, 15.511], [9.401, 5.83, 14.861], [6.575, 9.192, 18.49], [4.306, 5.884, 18.84], [8.744, 1.646, 14.026], [10.244, 7.807, 13.2], [4.303, 4.692, 20.558], [7.524, 8.823, 12.935], [4.261, 7.276, 20.277]]}, "run_times": ["melt and quench of 2 cells with the learned potential PET-MAD, 64 runs (170 atoms): 3,307 to 7,091 s each on 4 vCPUs (AMD EPYC, Intel Xeon).", "r²SCAN relaxation, 127 runs (170 atoms): 112 to 1,051 s each on 16 vCPUs (AMD EPYC, Intel Xeon).", "HSE06 single point, 4 runs (170 atoms): 429 to 949 s each on 16 vCPUs (AMD EPYC, Intel Xeon)."]}